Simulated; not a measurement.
{"title": "H* + H* → H₂(g), at two bonded surface atoms (Ga–H and N–H) on GaN(10-10), strained by −3.0% in its plane", "sort": "recombinative desorption", "process": "epitaxy on GaN from the vapour, or its doping, pretreatment or contamination", "equation": "H* + H* → H₂(g)", "surface": "GaN(10-10), strained by −3.0% in its plane: the unreconstructed m-plane. It is clean but for the reacting site. The site is two bonded surface atoms (Ga and N), which each bear H. In the equation, * marks a group on the surface.", "series": [{"series": "recombinative desorption, as the strain changes (reaction: H* + H* → H₂(g); crystal: GaN; face: (10-10); cover of the other sites: none; at two bonded surface atoms (Ga–H and N–H))", "what_changes": "the strain", "here": "strained by −3.0% in its plane"}, {"series": "recombinative desorption, as the reaction changes (crystal: GaN; face: (10-10); cover of the other sites: none; site: two bonded surface atoms; strain: strained by −3.0% in its plane)", "what_changes": "the reaction", "here": "H* + H* → H₂(g), at two bonded surface atoms (Ga–H and N–H)"}], "method": {"slab": "The slab has 6 atomic layers, and was built, before its strain, at the bulk's r²SCAN+rVV10 lattice constants. Its lowest two layers are held, as is the underside's ending of H. The top's reconstruction and cover were chosen, and weren't tested against others. For this record DFT relaxed all but the 48 held atoms of the slab's 114 (Ga₄₈N₄₈H₁₈), in a periodic cell of 12.33 by 10.04 Å at 90° (1.24 nm²) that is 22.5 Å high.", "dft": "Plane-wave PAW DFT in our DFT code, with a cutoff of 510 eV (around which the plane waves fade out), a 2×2 mesh of k-points shifted from Γ by 0.5 and 0.5 of a step, Gaussian smearing of 0.02 eV and a dipole correction. Each gas is one molecule in a box, at the same cutoff. Structures were converged on r²SCAN+rVV10's own forces, to 0.03 eV/Å unless a doubt says otherwise, by our optimiser, in which a learned potential only chooses the next point. Each energy is then a single point with a search for lower electronic states, magnetic ones included. The values in HSE06-D3(BJ), rev-vdW-DF2, RPBE and ωB97M-V are such single points on r²SCAN+rVV10's structures, and not those methods' own minima or saddles. RPBE has no dispersion term, so can put a state that dispersion binds, as it does a large adsorbed molecule, far too high.", "search": "Paths were searched with the potential PET-MAD (PET-MAD-S 1.6, learned from r²SCAN without spin), with D3(BJ) added. From 1 choice of reacting atoms it relaxed 95 poses with the bonds half made, tried to climb from 1 of them to saddles, and drove the bonds from 10 other starts, and found 5 paths, repeats included. 2 of the lowest paths were then tried in DFT. The record gives one that runs downhill from the gas if there is one, and otherwise the lowest, preferring those without side reactions. Each saddle has a negative curvature in DFT, and was followed down on both sides. A lower path, or another reaction altogether, may exist.", "zero_point_terms": "They are harmonic, from the vibrations of 8 atoms at and around the reacting bonds, with all the others held. Each is for r²SCAN+rVV10's own states, and needn't suit a method whose value is between others.", "warnings": "The optimiser's points go through the program's interface for dynamics, which can warn of a trajectory's energy whenever the search jumps to an unrelated structure. A real change of electronic state at a given structure shows against its single point, and is then listed as a doubt."}, "known_errors": ["This sort of step missed our check against measurements. Against 6 measured barriers to the desorption of H₂ from Si, Ge and diamond, and of HCl and HBr from Ge, with zero-point terms added and the lowest of our mechanisms for each, r²SCAN+rVV10 was off by 0.33 eV on average (15% of their mean size), and too high in 4. On the same structures the error was 0.34 eV (15%) in HSE06-D3(BJ), 0.43 eV (19%) in rev-vdW-DF2, 0.49 eV (21%) in RPBE. Of 8 differences over 0.3 eV between those cases, r²SCAN+rVV10 had the right sign in 8, and was off by 0.63 eV (39%) on average. Most of the references rest on desorption peaks with an assumed prefactor, and are uncertain by about 15%. The largest misses, on diamond, are each for one mechanism. ", "In 94 random steps of this kind, a second search with two to four times the tries found a path more than 0.1 eV lower, or one with no barrier, in 6, where barriers averaged 1.0 eV. Six slower ones hadn't ended, and neither search can find a mechanism that wasn't among its routes.", "On our structures, mostly of non-metals, VASP's single points repeated 133 of r²SCAN+rVV10's barriers to 0.008 eV on average (1% of their mean size), and 159 reaction energies to 0.012 eV (1%). A finer k-mesh moved such values by under 0.01 eV on average (under 1%), and by 0.17 eV at most.", "Energies are electronic ones, extrapolated to no smearing, with no zero-point, thermal or entropy terms and no spin–orbit coupling. They hold for this slab and coverage, and the slab's size wasn't varied for this case."], "reacting_bonds": {"site_and_mechanism": "the two groups join and leave", "bonds_to_form": ["H113–H114"], "bonds_to_break": ["Ga2–H113", "N6–H114"]}, "outcome": "One saddle was found on the path.", "values": [{"quantity": "barrier", "definition": "The energy of the saddle less that of the surface before the step.", "eV": {"r²SCAN+rVV10": 2.58, "HSE06-D3(BJ)": 2.63, "rev-vdW-DF2": 2.49, "RPBE": 2.49, "ωB97M-V": 2.79}, "agreement": "The slab's 4 methods with dispersion span 0.30 eV, or 12% of r²SCAN+rVV10's value.", "zero_point_term_to_add_eV": {"r²SCAN+rVV10": -0.16}}, {"quantity": "reverse barrier", "definition": "The energy of the saddle less that of the path's end.", "eV": {"r²SCAN+rVV10": 0.75, "HSE06-D3(BJ)": 0.74, "rev-vdW-DF2": 0.8, "RPBE": 0.82, "ωB97M-V": 0.87}, "agreement": "The slab's 4 methods with dispersion span 0.13 eV, or 17% of r²SCAN+rVV10's value.", "zero_point_term_to_add_eV": {"r²SCAN+rVV10": -0.03}}, {"quantity": "reaction energy", "definition": "The energy of the products apart less that of the surface before the step. It's negative where the step releases energy. The surface after is the lowest of 2 relaxed forms.", "eV": {"r²SCAN+rVV10": 2.01, "HSE06-D3(BJ)": 2.1, "rev-vdW-DF2": 1.82, "RPBE": 1.62, "ωB97M-V": 2.12}, "agreement": "The slab's 4 methods with dispersion agree on the sign, and span 0.30 eV, or 15% of r²SCAN+rVV10's value. RPBE, without dispersion, has the same sign as r²SCAN+rVV10.", "zero_point_term_to_add_eV": {"r²SCAN+rVV10": -0.24}}, {"quantity": "reaction energy before anything leaves", "definition": "The energy of the path's end less that of the surface before the step.", "eV": {"r²SCAN+rVV10": 1.82, "HSE06-D3(BJ)": 1.89, "rev-vdW-DF2": 1.7, "RPBE": 1.68, "ωB97M-V": 1.92}, "agreement": "The slab's 4 methods with dispersion agree on the sign, and span 0.22 eV, or 12% of r²SCAN+rVV10's value. RPBE, without dispersion, has the same sign as r²SCAN+rVV10.", "zero_point_term_to_add_eV": {"r²SCAN+rVV10": -0.12}}, {"quantity": "desorption energy of what leaves", "definition": "The energy of the products apart less that of the path's end. It includes the surface's relaxation afterwards, and no barrier to it was searched for.", "eV": {"r²SCAN+rVV10": 0.19, "HSE06-D3(BJ)": 0.22, "rev-vdW-DF2": 0.12, "RPBE": -0.06, "ωB97M-V": 0.2}, "agreement": "The slab's 4 methods with dispersion agree on the sign, and span 0.10 eV, or 53% of r²SCAN+rVV10's value. RPBE, without dispersion, has the opposite sign to r²SCAN+rVV10.", "zero_point_term_to_add_eV": {"r²SCAN+rVV10": -0.11}}], "rate_constants": {"about": "log₁₀ of rates in s⁻¹ over one saddle at one site, by harmonic transition-state theory. Each takes its method's energies, and r²SCAN+rVV10's quantum vibrations of the atoms that the zero-point terms cover, with those under 50 cm⁻¹ raised to that. The spread is that of the methods with dispersion. It isn't the whole error, since tunnelling, other paths, anharmonic motion and the other atoms' entropy are left out. None is given where a barrier is too low for the theory, or from a molecule that the method binds by under 3kT. They haven't been checked against measurements, and aren't rates of growth or etching.", "tables": [{"of": "From the surface before the step over the saddle.", "rates": [{"celsius": 700, "log10_per_second": {"r²SCAN+rVV10": 0.7, "HSE06-D3(BJ)": 0.4, "rev-vdW-DF2": 1.1, "RPBE": 1.1, "ωB97M-V": -0.4}, "spread_in_decades": 1.5}, {"celsius": 900, "log10_per_second": {"r²SCAN+rVV10": 2.9, "HSE06-D3(BJ)": 2.7, "rev-vdW-DF2": 3.3, "RPBE": 3.3, "ωB97M-V": 2.0}, "spread_in_decades": 1.3}, {"celsius": 1100, "log10_per_second": {"r²SCAN+rVV10": 4.5, "HSE06-D3(BJ)": 4.3, "rev-vdW-DF2": 4.8, "RPBE": 4.8, "ωB97M-V": 3.7}, "spread_in_decades": 1.1}]}]}, "states": {"about": "All of these are r²SCAN+rVV10's, unless a key names another method. An atom's number is its place in the cell, and a bonded neighbour is any atom within about 1.3 times the sum of the covalent radii, which at a saddle can be a mere contact. Energies count from the surface before the step, with any arriving gas far away. An imaginary wavenumber is from DFT's curvature along a direction that the optimiser's model gave, so its size is a lower limit. Stiff vibrations are the harmonic ones above 1300 cm⁻¹, of the atoms around the reacting bonds alone. A slab's gap and edges are those of the whole thin slab at its k-points, surface states and underside included, so they aren't the material's own. Those points omit Γ, so they can overstate even the slab's gap, and serve only to compare states. Where a molecule has no bound empty level, its LUMO is a state of its box. The dipole is the whole cell's, and is positive where its positive end is on top.", "in_order": [{"state": "the surface before the step", "is": "a minimum", "energy_eV": 0.0, "lengths_Å": {"H113–H114": 2.83, "Ga2–H113": 1.54, "N6–H114": 1.02}, "stiff_vibrations_per_cm": [2006, 3473], "bonded_neighbours_Å": {"Ga2": "H113 1.54, N23 1.95, N22 1.95, N6 1.95", "N6": "H114 1.02, Ga26 1.91, Ga27 1.91, Ga2 1.95", "H113": "Ga2 1.54", "H114": "N6 1.02"}, "bader_charges_e": {"Ga2": 1.52, "N6": -1.49, "H113": -0.37, "H114": 0.36}, "gap_eV": {"r²SCAN+rVV10": 2.75, "HSE06-D3(BJ)": 3.6}, "band_edges_from_the_vacuum_eV": {"r²SCAN+rVV10": {"highest_filled": -5.94, "lowest_empty": -3.19}, "HSE06-D3(BJ)": {"highest_filled": -6.38, "lowest_empty": -2.78}}, "dipole_e_Å": 0.13}, {"state": "the path's start", "is": "a minimum", "energy_eV": 0.0, "lengths_Å": {"H113–H114": 2.83, "Ga2–H113": 1.54, "N6–H114": 1.02}}, {"state": "the saddle", "is": "a saddle", "energy_eV": 2.58, "lengths_Å": {"H113–H114": 0.94, "Ga2–H113": 1.86, "N6–H114": 1.55}, "angles_deg": {"Ga2–H113–H114": 71, "N6–H114–H113": 147}, "imaginary_wavenumber_per_cm": 1250, "stiff_vibrations_per_cm": [1605, 1960], "bonded_neighbours_Å": {"Ga2": "H114 1.80, H113 1.86, N22 1.88, N23 1.88, N6 1.89", "N6": "Ga26 1.87, Ga27 1.87, Ga2 1.89", "H113": "H114 0.94, Ga2 1.86", "H114": "H113 0.94, Ga2 1.80"}, "bader_charges_e": {"Ga2": 1.65, "N6": -1.61, "H113": -0.32, "H114": 0.28}, "gap_eV": {"r²SCAN+rVV10": 2.72, "HSE06-D3(BJ)": 3.57}, "dipole_e_Å": 0.13}, {"state": "the path's end", "is": "a minimum", "energy_eV": 1.82, "lengths_Å": {"H113–H114": 0.77, "Ga2–H113": 2.3, "N6–H114": 3.17}, "stiff_vibrations_per_cm": [4005], "bonded_neighbours_Å": {"Ga2": "N6 1.81, N22 1.88, N23 1.88", "N6": "Ga2 1.81, Ga26 1.87, Ga27 1.87", "H113": "H114 0.77", "H114": "H113 0.77"}, "bader_charges_e": {"Ga2": 1.6, "N6": -1.59, "H113": 0.09, "H114": -0.08}, "gap_eV": {"r²SCAN+rVV10": 2.7, "HSE06-D3(BJ)": 3.55}, "dipole_e_Å": 0.19}, {"state": "the surface after the step", "is": "a minimum", "bonded_neighbours_Å": {"Ga2": "N6 1.80, N22 1.88, N23 1.88", "N6": "Ga2 1.80, Ga27 1.87, Ga26 1.87"}, "bader_charges_e": {"Ga2": 1.56, "N6": -1.58}, "gap_eV": {"r²SCAN+rVV10": 2.66, "HSE06-D3(BJ)": 3.51}, "band_edges_from_the_vacuum_eV": {"r²SCAN+rVV10": {"highest_filled": -5.97, "lowest_empty": -3.3}, "HSE06-D3(BJ)": {"highest_filled": -6.39, "lowest_empty": -2.88}}, "dipole_e_Å": 0.1}, {"state": "the leaving gas", "is": "a molecule of H₂", "lengths_Å": {"H113–H114": 0.74}, "stiff_vibrations_per_cm": [4432], "bonded_neighbours_Å": {"H113": "H114 0.74", "H114": "H113 0.74"}, "bader_charges_e": {"H113": 0.0, "H114": 0.0}, "homo_lumo_gap_eV": {"r²SCAN+rVV10": 10.91, "HSE06-D3(BJ)": 11.48}}]}, "structures": {"about": "Positions in Å of the reacting groups and the atoms that hold them, with the vacuum along +z. The slab is periodic in its plane, so two bonded atoms may be printed a cell apart. The minima and saddles are r²SCAN+rVV10's.", "the path's start": "Ga2 4.62 2.42 14.19; N6 4.62 4.37 14.02; N22 3.12 1.89 13.08; N23 6.13 1.89 13.08; Ga26 3.05 4.95 13.11; Ga27 6.20 4.95 13.11; H113 4.62 2.00 15.68; H114 4.62 4.74 14.96", "the saddle": "Ga2 4.62 2.53 13.88; N6 4.62 4.41 14.07; N22 3.08 1.85 13.06; N23 6.17 1.85 13.06; Ga26 3.08 4.97 13.17; Ga27 6.16 4.97 13.17; H113 4.62 2.69 15.73; H114 4.62 3.55 15.36", "the path's end": "Ga2 4.62 2.63 13.84; N6 4.62 4.42 14.10; N22 3.09 1.86 13.07; N23 6.16 1.86 13.07; Ga26 3.09 4.97 13.18; Ga27 6.16 4.97 13.18; H113 4.62 1.13 15.59; H114 4.62 1.82 15.91"}, "run_times": ["relaxations with the learned potential PET-MAD and D3(BJ) (114 atoms): 43 s on 8 vCPUs (AMD EPYC).", "search for the step's paths with the learned potential PET-MAD and D3(BJ) (114 atoms): 1,724 s on 16 vCPUs (AMD EPYC).", "r²SCAN+rVV10 relaxation in our DFT code, with the learned potential PET-MAD choosing the steps, 3 runs (112 to 114 atoms): 78 to 95 s each on 16 vCPUs (AMD EPYC).", "r²SCAN+rVV10 single point in our DFT code, with a search for lower electronic states, 7 runs (112 to 114 atoms): 116 to 359 s each on 16 vCPUs (AMD EPYC, Intel Xeon, Intel Xeon 6975P-C).", "r²SCAN+rVV10 search for saddles and their ends in our DFT code, with the learned potential PET-MAD choosing the steps (114 atoms): 520 s on 16 vCPUs (AMD EPYC).", "r²SCAN+rVV10 relaxation of a molecule in our DFT code, with the learned potential PET-MAD choosing the steps (2 atoms): 40 s on 8 vCPUs (Intel Xeon).", "r²SCAN+rVV10 single point of a molecule in our DFT code, with a search for lower electronic states (2 atoms): 20 s on 8 vCPUs (AMD EPYC).", "rev-vdW-DF2 single point of a molecule in our DFT code, with a search for lower electronic states (2 atoms): 13 s on 8 vCPUs (AMD EPYC).", "RPBE single point of a molecule in our DFT code, with a search for lower electronic states (2 atoms): 6 s on 8 vCPUs (AMD EPYC).", "HSE06-D3(BJ) single point of a molecule in our DFT code, with a search for lower electronic states (2 atoms): 12 s on 8 vCPUs (AMD EPYC).", "ωB97M-V single point of a molecule in our DFT code, with a search for lower electronic states (2 atoms): 26 s on 8 vCPUs (AMD EPYC).", "rev-vdW-DF2 single point in our DFT code, with a search for lower electronic states (114 atoms): 67 s on 16 vCPUs (AMD EPYC).", "RPBE single point in our DFT code, with a search for lower electronic states (114 atoms): 97 s on 16 vCPUs (AMD EPYC).", "HSE06-D3(BJ) single point in our DFT code, with a search for lower electronic states (114 atoms): 818 s on 16 vCPUs (AMD EPYC).", "ωB97M-V single point in our DFT code, with a search for lower electronic states (114 atoms): 2,055 s on 16 vCPUs (AMD EPYC).", "rev-vdW-DF2 single points on 3 structures in our DFT code, with a search for lower electronic states (114 atoms): 346 s on 16 vCPUs (Intel Xeon).", "RPBE single points on 3 structures in our DFT code, with a search for lower electronic states (114 atoms): 160 s on 16 vCPUs (AMD EPYC).", "HSE06-D3(BJ) single points on 3 structures in our DFT code, with a search for lower electronic states (114 atoms): 1,881 s on 16 vCPUs (AMD EPYC).", "ωB97M-V single points on 3 structures in our DFT code, with a search for lower electronic states (114 atoms): 7,859 s on 16 vCPUs (AMD EPYC).", "r²SCAN+rVV10 force constants by finite differences in our DFT code, 4 runs (112 to 114 atoms): 741 to 3,477 s each on 16 vCPUs (AMD EPYC, Intel Xeon, Intel Xeon 6975P-C).", "r²SCAN+rVV10 force constants by finite differences in our DFT code (2 atoms): 26 s on 8 vCPUs (AMD EPYC)."]}